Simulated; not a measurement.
{"formula": "Gd2O2(SeO4)", "space_group": "I-42m", "property": "Bader charges", "method": {"name": "r²SCAN, with Bader's analysis of the density", "program": "our DFT code", "known_error": "In our tests on over 100 crystals, our DFT code's and VASP's mean charges of an element differed by 0.01 e in the median, and by about 0.3 e at most, in perchlorates, where our DFT code's match a calculation with all the electrons."}, "notes": ["Sites are numbered by element in the order of the structure's list, and are given only where an element's atoms differ by 0.05 e or more.", "A Bader charge is not an oxidation state: in a salt it's usually smaller, and in an alloy it also counts how the atoms share the space.", "Our own script averages the atoms' charges, and gives any maximum of the density on a bond between two like atoms of a non-metal or metalloid to those atoms.", "The remaining notes are on the crystal's structure and ground state.", "The gap in r²SCAN is typically 20 to 30% too narrow, by our tests.", "r²SCAN can choose the wrong magnetic order, or give one to a crystal that really has none."], "caution": "The crystal's structure or ground state is in some doubt; see the notes after the results.", "values": {"mean_charges_e": {"Gd": 2.2, "Se": 3.06, "O": -1.25}, "charges_of_unlike_sites_e": {"O1": -1.38, "O2": -1.18}, "mean_basin_volumes_Å3": {"Gd": 15.3, "Se": 7.8, "O": 14.6}}, "structure": {"cell": {"a": 4.084, "c": 15.123}, "sites": [["Gd", "4e", 0, 0, 0.3208], ["Se", "2a", 0, 0, 0], ["O", "4d", 0, 0.5, 0.25], ["O", "8i", 0.2242, 0.2242, 0.066]], "relaxed_in": "r²SCAN", "starting_structure": "a calculated one, made by putting other elements into a structure from the Materials Project or the Crystallography Open Database and relaxing it with the learned potential PET-OMat"}, "ground_state": {"method": "r²SCAN", "program": "our DFT code", "energy_above_hull_meV_per_atom": 71, "magnetic_order": "antiferromagnetic"}, "notes_on_the_results": {"notes": ["The remaining notes are on the crystal's structure and ground state.", "The crystal lies 71 meV per atom above another structure of this formula, one built by analogy with a form of La₂SO₆, in space group C2/c."]}, "run_times": {"this_property": ["Our DFT code, r²SCAN single point with Bader charges (9 atoms, 400 k-points, spin-polarised): 2.6 min on 4 vCPUs (Intel Xeon)."]}}